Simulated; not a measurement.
{"subject": "Diffusion of one Fe adatom on Pd(100)", "series": ["Adatoms on Pd(100), in which the adatom changes", "Fe adatoms on metals' fcc (100) faces, in which the substrate's metal changes"], "substrate": "The cell has Pd₈₀ and one adatom, in 10.96 × 10.96 Å at 90°, and is 23.2 Å high. It was cut from the fcc crystal (a = 3.875 Å in PBEsol), with close-packed rows along x, and its lowest 32 atoms are held. The clean slab was relaxed in each semilocal method, also from one random shake, which found nothing lower by over 0.02 eV. No other reconstruction was tried, whatever the real face does.", "method": {"PBEsol": "Plane-wave PAW in the DFT code, with a cutoff of 420 eV (the middle of a smooth one), 3 × 3 k-points centred on Γ, Gaussian smearing of 0.15 eV extrapolated to zero, and a dipole correction. Spin is collinear, with a free moment. Each site and saddle is converged to 0.03 eV/Å on DFT's own forces, and each saddle's DFT curvature along its path is negative or nearly zero, unless a doubt says otherwise. Forces had an SCF tolerance of 1e-6 eV an atom, which is looser than the default. Each energy had the default, and the program's search for lower electronic states. In a magnetic slab that search keeps the order of the slab's moments.", "r²SCAN+rVV10": "Converged in the same way at its own lattice constant (+0.4%), with a cutoff of 510 eV. Its points began at PBEsol's, and it had no search of its own for other sites or paths.", "RPBE": "Converged in the same way at its own lattice constant (+2.7%), with a cutoff of 420 eV. Its points began at PBEsol's, and it had no search of its own for other sites or paths.", "search": "The learned potential PET-OMat-S v1.0.0, corrected to this case's 29 PBEsol points, proposed the structures. From 5 unlike places it found 1 site and traced 1 path between sites, and 2 exchanges with one surface atom, of which DFT followed the lowest if it came within about 0.6 eV of the hops. Every energy here is DFT's, but which sites a saddle joins, and the stability of each point in other directions, rest on that corrected potential.", "left_out": "The energies have no zero-point or thermal part, and no spin–orbit coupling. The cell is neutral, and the surface has no defects but those named."}, "known_errors": ["Against 87 measured barriers on flat faces, mostly of metals, r²SCAN+rVV10's median error is 26% (0.08 eV), more often too high than too low, which misses our mark of 20%. Between cases that share an adatom or a substrate and differ by over 0.1 eV, it has the right order in 169 of 186 pairs, with a mean error of 47% of the mean difference. The measurements have errors too, and those of different laboratories sometimes differ severalfold. On the 67 that all three have, the median errors are 25% in r²SCAN+rVV10, 26% in PBEsol and 19% in RPBE.", "Against 26 measured adsorption energies of metal atoms, nearly all on metals, r²SCAN+rVV10's median error is 26% (0.53 eV; always guessing the measured median gives 15%), and it binds too strongly in 21. That misses our mark of 10%.", "A harder search from other starts, begun on another potential, was made for 24 random cases of this sort. It changed none of 31 barriers by over 0.03 eV, and 2 more had a value in only one of the searches. Rearranged structures are only met by chance, and it met one over 0.1 eV below the usual search's lowest in 1 of those cases. In one its lowest site was 1.6 eV (20%) higher.", "In 15 random cases on flat metals, two more layers with a finer k-mesh and more vacuum changed barriers by a mean of 0.01 eV (2% of their mean size) and at most 0.03 eV, and adsorption energies by a mean of 0.04 eV (1% or less of their mean size) and at most 0.14 eV. In 1 case the larger cell gave no barrier. In one more the two cells' lowest sites were unlike structures, 2.8 eV apart.", "In 11 random cases on flat metals, a wider cell changed barriers by a mean of 0.01 eV (3% of their mean size) and at most 0.07 eV, and adsorption energies by a mean of 0.04 eV (1% of their mean size) and at most 0.11 eV. In one more the two cells' lowest sites were unlike structures, 1.1 eV apart."], "meanings": "An adsorption energy is from the clean slab and the free atom, and is negative where the atom binds. A barrier for hopping is the highest saddle on the lowest route that was found from the adatom's lowest site to a copy of it, less that site's energy. A structure counts as rearranged, and not as a site, if an atom of the slab has left its place, or if the adatom lies over 2 Å below where it would touch the slab from above (by covalent radii). In an exchange the adatom takes a surface atom's place, and that atom becomes the adatom. Its barrier also counts from the lowest site.", "doubts": ["Some of these results are doubtful; see the notes after them."], "energies_eV": {"barrier for hopping, in the easiest direction": {"PBEsol": 1.138, "r²SCAN+rVV10": 1.154, "RPBE": 1.014}, "barrier for exchange with a surface atom": {"PBEsol": 0.67, "r²SCAN+rVV10": 0.696, "RPBE": 0.515}, "adsorption energy": {"PBEsol": -5.267, "r²SCAN+rVV10": -4.876, "RPBE": -4.069}}, "agreement_between_methods": ["The barrier for hopping spans 0.140 eV among these 3 methods, or 13% of their mean size.", "The adsorption energy spans 1.198 eV among these 3 methods, or 25% of their mean size.", "Of the easiest hop and exchange, exchange is lower in PBEsol, r²SCAN+rVV10 and RPBE.", "They agree on the sign of each energy that more than one of them gives."], "rates_per_second": {"about": "At 25, 100, 250 and 400 °C, for crossing one copy of that saddle from the site that its barrier counts from, by transition-state theory with no tunnelling or recrossing. Every method takes PBEsol's prefactors, which treat the adatom alone, on a held slab, as a quantum harmonic oscillator. The prefactors haven't been checked against measurements, and an error of 0.1 eV in a barrier changes a rate 49-fold at 25 °C and 5.6-fold at 400 °C.", "hopping, in the easiest direction": {"prefactor": "4.0e12, 4.0e12, 4.0e12, 4.0e12 (from vibrations of 5.4, 5.4 and 5.8 THz at the site, and 5.9 and 7.0 THz across the saddle)", "PBEsol": "2.3e-7, 1.7e-3, 4.4e1, 1.2e4", "r²SCAN+rVV10": "1.3e-7, 1.0e-3, 3.1e1, 9.2e3", "RPBE": "2.9e-5, 8.1e-2, 6.9e2, 1.0e5", "fastest_over_slowest": "2.3e2, 78, 22, 11"}, "exchange with a surface atom": {"prefactor": "4.0e12, 4.0e12, 4.0e12, 4.0e12 (assumed to be that for hopping in the easiest direction, so these rates may be tenfold off or more)", "PBEsol": "1.9e1, 3.6e3, 1.4e6, 3.9e7", "r²SCAN+rVV10": "7.0e0, 1.6e3, 7.9e5, 2.5e7", "RPBE": "8.0e3, 4.5e5, 4.4e7, 5.6e8", "fastest_over_slowest": "1.1e3, 2.8e2, 55, 23"}}, "routes_in_PBEsol": {"barrier for hopping, in the easiest direction": "Routes of this height span the whole plane. On the corrected potential one of them has 1 move, of 2.7 Å, and advances by (0.0, 2.7) Å.", "barrier for exchange with a surface atom": "On the corrected potential the Pd atom that is pushed out ends 3.6 Å from where the adatom was."}, "sites_and_saddles_in_PBEsol": {"lowest site": {"place": "a fourfold hollow", "nearest_neighbours_A": "4 Pd at 2.39", "height_over_the_clean_slab's_outermost_atom_A": 1.35, "most_displaced_atom_of_the_slab": "Pd, by 0.11 Å", "adatom's_Bader_charge_e": 0.61, "adatom's_Hirshfeld_moment_muB": 3.54, "cell's_moment_muB": 6.75, "change_in_the_work_function_eV": -0.28, "atoms_around_the_adatom_A": "Fe 0.00 0.00 0.00; Pd -1.43 -1.43 -1.28; Pd -1.42 1.43 -1.28; Pd 1.43 -1.43 -1.28; Pd 1.43 1.43 -1.28; Pd 0.00 0.00 -3.18"}, "saddle of the hop": {"energy_over_the_lowest_site_eV": 1.138, "place": "a bridge", "nearest_neighbours_A": "2 Pd at 2.26", "height_over_the_clean_slab's_outermost_atom_A": 1.63, "most_displaced_atom_of_the_slab": "Pd, by 0.16 Å", "adatom's_Bader_charge_e": 0.56, "adatom's_Hirshfeld_moment_muB": 3.6, "cell's_moment_muB": 6.6, "change_in_the_work_function_eV": -0.43, "adatom's_rough_share_of_the_motion_along_the_path": 0.93, "atoms_around_the_adatom_A": "Fe 0.00 0.00 0.00; Pd -1.53 0.00 -1.66; Pd 1.53 0.00 -1.66; Pd -1.37 -2.72 -1.58; Pd 1.37 -2.72 -1.58; Pd 1.37 2.73 -1.58; Pd -1.37 2.73 -1.58; Pd 0.00 -1.37 -3.50; Pd 0.00 1.37 -3.50"}, "saddle of the exchange": {"energy_over_the_lowest_site_eV": 0.67, "nearest_neighbours_A": "1 Pd at 2.28, 2 Pd at 2.32, 1 Pd at 2.44, 1 Pd at 2.55", "height_over_the_clean_slab's_outermost_atom_A": 0.5, "most_displaced_atom_of_the_slab": "Pd, by 1.26 Å, with its neighbours 1 Fe at 2.28, 2 Pd at 2.51, 1 Pd at 2.78 Å", "adatom's_Bader_charge_e": 0.63, "adatom's_Hirshfeld_moment_muB": 3.25, "cell's_moment_muB": 5.45, "change_in_the_work_function_eV": -0.04, "adatom's_rough_share_of_the_motion_along_the_path": 0.44, "atoms_around_the_adatom_A": "Fe 0.00 0.00 0.00; Pd -1.60 -1.60 0.31; Pd 2.01 -1.09 -0.41; Pd -1.09 2.01 -0.41; Pd 0.43 0.43 -2.37; Pd 1.78 1.78 -0.42; Pd 0.44 -2.26 -2.28; Pd -2.26 0.44 -2.29; Pd -2.25 -2.25 -2.31; Pd -3.84 -0.82 -0.49; Pd -0.82 -3.84 -0.49; Pd 0.44 3.16 -2.40; Pd 3.16 0.44 -2.40"}}, "clean_surface": {"work_function_eV": {"PBEsol": 5.24, "r²SCAN+rVV10": 5.14, "RPBE": 4.89}, "top_layer's_d_band_centre_from_the_Fermi_level_eV": {"PBEsol": {"Pd": -1.73}}, "largest_Hirshfeld_moment_of_an_atom_muB": {"PBEsol": 0.0, "r²SCAN+rVV10": 0.47, "RPBE": 0.32}}, "free_atom": {"moment_muB": {"PBEsol": 4.0, "r²SCAN+rVV10": 4.0, "RPBE": 4.0}}, "notes_on_the_results": {"doubts": ["The clean slab is magnetic in r²SCAN+rVV10 (up to 0.47 μB on an atom) and RPBE (up to 0.32 μB on an atom), but not in PBEsol. That magnetism may be an error of the functional, which its values then carry."]}, "run_times": ["r²SCAN+rVV10 relaxation of a bulk metal in the DFT code (1 atoms): 9 s on 8 vCPUs (AMD EPYC).", "r²SCAN+rVV10 relaxation of a clean slab (80 atoms): 1,175 s on 16 vCPUs (AMD EPYC).", "PBEsol relaxation of a bulk metal in the DFT code (1 atoms): 7 s on 8 vCPUs (AMD EPYC).", "PBEsol relaxation of a clean slab, 2 runs (80 atoms): 53 to 284 s each on 16 vCPUs (AMD EPYC).", "search for sites and paths on the learned potential PET-OMat-S v1.0.0 (81 atoms): 74 s on 8 vCPUs (Intel Xeon).", "PBEsol single points that steer the search in the DFT code, 5 runs (81 atoms): 12 to 20 s each on one H100.", "search for sites and paths on the learned potential PET-OMat-S v1.0.0, corrected to the DFT points so far, 5 runs (81 atoms): 109 to 136 s each on 8 vCPUs (AMD EPYC, Intel Xeon).", "PBEsol points that settle a minimum, and its search for lower states, in the DFT code, 4 runs (81 atoms): 32 to 70 s each on one H100.", "PBEsol points that settle a saddle, and its search for lower states, in the DFT code, 2 runs (81 atoms): 46 to 51 s each on one H100.", "PBEsol single point of a clean slab, with the search for lower states, in the DFT code (80 atoms): 264 s on 16 vCPUs (AMD EPYC).", "PBEsol states of a free atom in the DFT code (1 atoms): 20 s on 8 vCPUs (AMD EPYC).", "PBEsol single points for the adatom's vibrations in the DFT code, 2 runs (81 atoms): 30 to 31 s each on one H100.", "r²SCAN+rVV10 single point of a clean slab, with the search for lower states, in the DFT code (80 atoms): 746 s on 16 vCPUs (Intel Xeon).", "r²SCAN+rVV10 states of a free atom in the DFT code (1 atoms): 74 s on 8 vCPUs (AMD EPYC).", "r²SCAN+rVV10 points that settle a minimum, and its search for lower states, in the DFT code (81 atoms): 43 s on one H100.", "r²SCAN+rVV10 points that settle a saddle, and its search for lower states, in the DFT code, 2 runs (81 atoms): 63 to 64 s each on one H100.", "RPBE relaxation of a bulk metal in the DFT code (1 atoms): 12 s on 8 vCPUs (AMD EPYC).", "RPBE relaxation of a clean slab, 2 runs (80 atoms): 61 to 484 s each on 16 vCPUs (AMD EPYC).", "RPBE single point of a clean slab, with the search for lower states, in the DFT code (80 atoms): 442 s on 16 vCPUs (AMD EPYC).", "RPBE states of a free atom in the DFT code (1 atoms): 76 s on 8 vCPUs (AMD EPYC).", "RPBE points that settle a minimum, and its search for lower states, in the DFT code (81 atoms): 53 s on one H100.", "RPBE points that settle a saddle, and its search for lower states, in the DFT code, 2 runs (81 atoms): 40 to 56 s each on one H100."]}